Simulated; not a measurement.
{"formula": "InNbO4", "space_group": "P2/c", "property": "core-level binding energy in X-ray photoemission", "of": {"line": "Nb 3d5/2"}, "method": {"name": "HSE06 without the valence electrons' spin–orbit coupling, with a core electron taken out of one atom in a supercell of 48 atoms, and the valence electrons relaxed (ΔSCF)", "program": "dft", "known_error": "In our tests without moments, this calculation in HSE06 put 15 measured lines of elements past Ti too low by 0.4 to 2.8 eV, so only differences between one element's crystals should be set against measurements."}, "notes": ["The hole leaves the supercell charged. The DFT code adds 0.52 eV for its periodic images, with the electrons' permittivity of 4.6 to 5.1 that it gives in r²SCAN.", "Counted from the valence band's top, an energy tells as much of that top as of the atom's charge, and a spectrum that is counted from the Fermi level would lie higher.", "The energies are the calculation's own, with no measured line to set their scale. In the supercell, the DFT code's search for a lower state of the electrons was off. Satellites, vibrations and surfaces are left out.", "The remaining notes are on the crystal's structure and ground state.", "In a wide-gap oxide of Ti, V, Nb, Ta, Mo or W, the gap in r²SCAN is typically 0 to 15% below the measured edge of absorption, by our tests."], "values": {"binding_energy_from_the_valence_band_top_eV": 202.87, "counted_from": "the valence band's top"}, "structure": {"cell": {"a": 4.858, "b": 5.798, "c": 5.153, "beta": 91.02}, "sites": [["In", "2e", 0, 0.1811, 0.25], ["Nb", "2f", 0.5, 0.6782, 0.25], ["O", "4g", 0.2403, 0.1188, 0.5985], ["O", "4g", 0.2851, 0.3974, 0.0615]], "relaxed_in": "r²SCAN", "starting_structure": "a measured one from the Crystallography Open Database"}, "ground_state": {"method": "r²SCAN", "program": "dft", "energy_above_hull_meV_per_atom": 0, "magnetic_order": "none"}, "notes_on_the_results": {"notes": ["The same calculation in plain r²SCAN gives 204.64 eV. Part of that difference is the core's own, and alike in all of the element's crystals."]}, "run_times": {"this_property": ["HSE06 single point (12 atoms, 32 k-points): 16 s on 16 vCPUs (Intel Xeon).", "r²SCAN DFPT permittivity and Born charges with their ground state (12 atoms, 72 k-points, further k-points of its own for the field's response): 17 s on 4 vCPUs (Intel Xeon 6975P-C).", "pydefect, image-charge correction: 1 s on 4 vCPUs (Intel Xeon).", "HSE06 ΔSCF core-level binding energy from a ground state and a spin-polarised core-hole run (48 atoms, 2×2×2 k-mesh): 11 min on 16 vCPUs (AMD EPYC).", "r²SCAN single point (12 atoms, 32 k-points): 14 s on 4 vCPUs (Intel Xeon).", "r²SCAN ΔSCF core-level binding energy from a ground state and a spin-polarised core-hole run (48 atoms, 2×2×2 k-mesh): 37 s on 16 vCPUs (AMD EPYC).", "Together these used 3.2 vCPU-hours."]}}